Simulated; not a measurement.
{"reaction": "Zr(NH2)(NMe2)3 → Zr(NH2)(NMe2)2 + NMe2", "what": "Loss of NMe2 from amidotris(dimethylamido)zirconium as a radical, in the gas", "ligands": {"NH2": "amido", "NMe2": "dimethylamido"}, "about": "Each species is calculated as one uncharged molecule in vacuum, in its lowest form found, whatever its form in a real solid, liquid or vapour. Molecules are chosen to fill series, and some have never been made.", "series": ["Loss of NMe2 from M(NH2)(NMe2)3 as a radical, in the gas", "Loss of X from Zr(NH2)X3 as a radical, in the gas", "Loss of NMe2 from Zr(NMe2)3Z as a radical, in the gas", "Loss of NMe2 from Zr(NMe2)ₙ(NH2)₄₋ₙ as a radical, in the gas"], "method": {"program": "The DFT code, in Gaussian basis sets, with all electrons and scalar relativity (X2C).", "structures": "Shapes, conformers and spins were searched with the learned potential OrbMol-v2. The lowest few of each spin were then relaxed in PBE0-D3(BJ), which also gave the harmonic vibrations. That used x2c-TZVPPall on C and H, and the energies' basis on other atoms.", "energies": "Single points on those structures, each with a search for lower electronic states, in x2c-TZVPPall (quadruple zeta from K on) with added diffuse functions, and with no counterpoise correction. Open shells are unrestricted, and so is a singlet where that lowers it. Each species has the spin that is lowest in ωB97M-V, which is the main method. ωB97M(2) is a double hybrid. Its second-order term can fail badly for a partly filled d shell, above all in the first row.", "CCSD(T)": "On restricted Hartree–Fock orbitals, in x2c-TZVPPall, plus MP2's change on going to x2c-QZVPPall with added diffuse functions. Hf to Hg instead have cc-pwCVTZ-PP and cc-pwCVQZ-PP, with core potentials. The valence is correlated, with any shells just under it, and the rest is frozen. It isn't extrapolated to a complete basis.", "thermal_terms": "An ideal gas at 1 bar, of rigid rotors with PBE0-D3(BJ)'s unscaled harmonic vibrations. The entropy of modes under about 100 cm⁻¹ is damped by Grimme's formula. Only one conformer counts, so entropies and free energies of floppy molecules are rough. All the methods share these terms, and the spin–orbit shift.", "charges_and_bond_orders": "Intrinsic charges and spin populations come from the DFT code's own form of intrinsic atomic orbitals, and bond orders are Wiberg–Mayer indices in similar orbitals.", "spin_orbit_coupling": "Its shift is that of self-consistent two-component PBE0, in a triple-zeta basis with spin–orbit core potentials on heavy atoms. A light degenerate radical has its first-order lowering instead, and a free F, Cl or Br atom has its hydride's shift plus that lowering (an atom's from the DFT code's built-in PBE atom)."}, "check_against_measurements": "This reaction counts as unchecked, as the check had too few cases like it. On 30 measured transition metals' bond enthalpies (nearly all to F, Cl or methyl, and none of them to Zr or Hf), ωB97M-V is off by a mean of 18 kJ/mol (4.8%), and passes the marks that were set beforehand.", "check_of_the_search": "Of 139 random reactions that were searched again, with 2.5 times the effort and other random starts, 0 of 263 species and 2 of 32 saddles came out over 4 kJ/mol lower. The largest fall in a barrier was 41 kJ/mol (13%). The reaction enthalpies moved by a mean of 0.1 kJ/mol (0.04%). That leaves out 1 whose repeat hadn't ended.", "products_less_reactants": {"enthalpy_at_298_K_kJ_per_mol": {"ωB97M-V": 363.0, "PBE0-D3(BJ)": 345.4, "r²SCAN-D4": 335.0, "ωB97M(2)": 366.3, "CCSD(T)": 366.2}, "agreement": "The 5 values agree on its sign. They span 31 kJ/mol, or 9% of ωB97M-V's.", "its_parts_kJ_per_mol": {"ωB97M-V electronic energy": 372.0, "spin–orbit shift": 0.0, "PBE0-D3(BJ) zero-point energy": -9.7, "heating to 298 K": 0.7}, "PBE0-D3(BJ)_entropy_at_298_K_J_per_mol_K": 175, "ωB97M-V_Gibbs_energy_at_1_bar_kJ_per_mol": {"298 K": 311, "500 K": 274, "700 K": 239}, "D3(BJ)_dispersion's_part_of_PBE0's_value_kJ_per_mol": 19.1}, "the_broken_bond_in_PBE0-D3(BJ)": {"ligand": "NMe2", "distances_Å": {"Zr–N": 2.05}, "bond_order": 0.96, "relaxed_force_constant_N_per_m": 282, "ligand's_intrinsic_charge_e": -0.34, "ligand's_Bader_charge_e": -0.59, "electronic_energy_to_part_the_unrelaxed_fragments_kJ_per_mol": 386, "their_relaxation_afterwards_kJ_per_mol": {"the rest": -30, "the ligand": -1}}, "ceilings_on_the_rate": {"method": "A rough ceiling, as no path was searched: the equilibrium constant, times the rate at which the two products would rejoin if every collision of hard spheres 5 Å across did so, and at most kT/h. A barrier to rejoining, a change of spin or the need to line up makes the real rate lower, perhaps by powers of ten. It's the forward rate alone, in the high-pressure limit, so a small molecule at a reactor's pressure can be far slower, and a surface far faster. The rates aren't checked against measurements, and an error of 10 kJ/mol changes one 8-fold at 300 °C. The methods share their entropies, whose error can be tenfold too, and isn't in the spread.", "200 °C": {"log10_of_the_rate_per_s": {"ωB97M-V": -21.0, "PBE0-D3(BJ)": -19.1, "r²SCAN-D4": -17.9, "ωB97M(2)": -21.4, "CCSD(T)": -21.4}, "spread_across_methods_in_powers_of_ten": 3.5, "in_ωB97M-V": {"set_by": "the products' parting", "ΔH_kJ_per_mol": 361, "log10_of_the_prefactor_of_exp(−ΔH/RT)_per_s": 18.8}}, "300 °C": {"log10_of_the_rate_per_s": {"ωB97M-V": -14.0, "PBE0-D3(BJ)": -12.4, "r²SCAN-D4": -11.5, "ωB97M(2)": -14.3, "CCSD(T)": -14.3}, "spread_across_methods_in_powers_of_ten": 2.9, "in_ωB97M-V": {"set_by": "the products' parting", "ΔH_kJ_per_mol": 360, "log10_of_the_prefactor_of_exp(−ΔH/RT)_per_s": 18.8}}, "400 °C": {"log10_of_the_rate_per_s": {"ωB97M-V": -9.2, "PBE0-D3(BJ)": -7.8, "r²SCAN-D4": -7.0, "ωB97M(2)": -9.4, "CCSD(T)": -9.4}, "spread_across_methods_in_powers_of_ten": 2.4, "in_ωB97M-V": {"set_by": "the products' parting", "ΔH_kJ_per_mol": 359, "log10_of_the_prefactor_of_exp(−ΔH/RT)_per_s": 18.7}}}, "species": [{"species": "Zr(NH2)(NMe2)3", "name": "amidotris(dimethylamido)zirconium", "formula": "C6H20N4Zr", "spin": "singlet", "starts_relaxed": {"by the learned potential": 32, "by DFT, until clearly higher": 2}, "in_PBE0-D3(BJ)": {"bonds_to_the_centre": [{"ligand": "NH2", "count": 1, "distances_Å": {"Zr–N": 2.07}, "bond_order": 0.95, "relaxed_force_constant_N_per_m": 262, "ligand's_intrinsic_charge_e": -0.41}, {"ligand": "NMe2", "count": 3, "distances_Å": {"Zr–N": 2.043}, "bond_order": 0.95, "relaxed_force_constant_N_per_m": 265, "ligand's_intrinsic_charge_e": -0.33}], "angles_degrees": {"N–Zr–N": [107, 108, 110, 111, 112]}, "centre's_charge_e": {"intrinsic": 1.41, "Bader": 2.41}, "dipole_moment_D": 0.42, "highest_filled_level_eV": -5.82, "orbital_gap_eV": 5.48, "zero_point_energy_kJ_per_mol": 702.2, "entropy_at_298_K_J_per_mol_K": 582, "strongest_harmonic_infrared_bands_[cm⁻¹,km/mol]": [[410, 146], [982, 375], [1289, 159], [2962, 659], [2997, 293]], "atoms_Å": "Zr 0.000 0.000 0.000; N 1.607 -1.288 -0.212; H 2.558 -1.082 0.059; H 1.583 -2.242 -0.542; C -2.055 -2.051 -0.394; N -1.705 -0.996 0.524; C -2.602 -0.902 1.641; H -2.025 -3.044 0.078; H -1.359 -2.079 -1.244; H -3.060 -1.913 -0.818; H -3.633 -0.691 1.319; H -2.631 -1.834 2.225; H -2.294 -0.097 2.312; C 0.776 0.860 2.693; N 0.481 1.407 1.391; C 0.607 2.838 1.342; H 1.801 1.093 3.018; H 0.090 1.238 3.465; H 0.686 -0.234 2.689; H 0.377 3.204 0.340; H 1.624 3.168 1.599; H -0.078 3.331 2.047; C 0.710 1.404 -2.624; N -0.366 0.985 -1.761; C -1.658 1.259 -2.336; H 0.665 0.908 -3.606; H 0.687 2.488 -2.806; H 1.681 1.162 -2.184; H -1.806 2.335 -2.508; H -1.789 0.757 -3.307; H -2.456 0.917 -1.673"}}, {"species": "Zr(NH2)(NMe2)2", "name": "amidobis(dimethylamido)zirconium", "formula": "C4H14N3Zr", "spin": "doublet", "⟨S²⟩_in_ωB97M-V": 0.752, "starts_relaxed": {"by the learned potential": 32, "by DFT, until clearly higher": 1}, "in_PBE0-D3(BJ)": {"bonds_to_the_centre": [{"ligand": "NH2", "count": 1, "distances_Å": {"Zr–N": 2.046}, "bond_order": 1.07, "relaxed_force_constant_N_per_m": 286, "ligand's_intrinsic_charge_e": -0.37}, {"ligand": "NMe2", "count": 2, "distances_Å": {"Zr–N": 2.029}, "bond_order": 1.03, "relaxed_force_constant_N_per_m": 295, "ligand's_intrinsic_charge_e": -0.31}], "angles_degrees": {"N–Zr–N": [119, 123]}, "centre's_charge_e": {"intrinsic": 0.99, "Bader": 1.84}, "centre's_intrinsic_spin_population": 1.07, "dipole_moment_D": 0.16, "highest_filled_level_eV": -3.88, "orbital_gap_eV": 3.0, "zero_point_energy_kJ_per_mol": 489.7, "entropy_at_298_K_J_per_mol_K": 477, "strongest_harmonic_infrared_bands_[cm⁻¹,km/mol]": [[611, 122], [982, 221], [1291, 101], [2973, 447], [3012, 147]], "atoms_Å": "Zr 0.000 0.000 0.000; N 0.008 0.519 1.979; H 0.414 1.355 2.377; H -0.393 -0.013 2.739; C 1.476 2.464 -0.844; N 0.877 1.249 -1.337; C 1.005 1.112 -2.763; H 1.365 2.544 0.244; H 2.553 2.508 -1.061; H 1.010 3.358 -1.282; H 0.541 0.186 -3.111; H 2.058 1.089 -3.077; H 0.521 1.942 -3.297; C -1.017 -2.328 -1.852; N -0.882 -1.745 -0.545; C -1.476 -2.559 0.486; H -0.556 -1.694 -2.614; H -2.072 -2.462 -2.131; H -0.533 -3.313 -1.910; H -2.552 -2.709 0.321; H -1.364 -2.090 1.470; H -1.006 -3.551 0.546"}}, {"species": "NMe2", "name": "dimethylaminyl radical", "formula": "C2H6N", "smiles": "C[N]C", "spin": "doublet", "⟨S²⟩_in_ωB97M-V": 0.754}], "run_times": ["search over shapes, conformers and spins, with the learned potential OrbMol-v2, 3 runs (9 to 31 atoms): 11 to 256 s each on 4 vCPUs (AMD EPYC).", "PBE0-D3(BJ) relaxations and vibrations, in the DFT code (31 atoms): 309 s on 16 vCPUs (AMD EPYC).", "single points in four functionals, with PBE0's charges and bond orders, in the DFT code (31 atoms): 116 s on 16 vCPUs (AMD EPYC).", "PBE0-D3(BJ) relaxations and vibrations, in the DFT code (22 atoms): 520 s on 8 vCPUs (AMD EPYC).", "single points in four functionals, with PBE0's charges and bond orders, in the DFT code (22 atoms): 509 s on 8 vCPUs (AMD EPYC).", "PBE0-D3(BJ) relaxations and vibrations, in the DFT code (9 atoms): 16 s on 4 vCPUs (AMD EPYC).", "single points in four functionals, with PBE0's charges and bond orders, in the DFT code (9 atoms): 31 s on 4 vCPUs (AMD EPYC).", "PBE0 single points without and with spin–orbit coupling, in the DFT code, 2 runs (22 to 31 atoms): 22 to 389 s each on 8 vCPUs (AMD EPYC, Intel Xeon).", "CCSD(T) in a triple-zeta basis, and MP2 in a quadruple-zeta one, in the DFT code (31 atoms): 65 s on one H100.", "CCSD(T) in a triple-zeta basis, and MP2 in a quadruple-zeta one, in the DFT code (22 atoms): 80 s on one H200.", "PBE0 single points without and with spin–orbit coupling, in the DFT code (9 atoms): 23 s on 4 vCPUs (AMD EPYC).", "CCSD(T) in a triple-zeta basis, and MP2 in a quadruple-zeta one, in the DFT code (9 atoms): 28 s on 8 vCPUs (AMD EPYC).", "PBE0-D3(BJ) single points of the two unrelaxed fragments, in the DFT code (22 atoms): 28 s on 8 vCPUs (AMD EPYC)."]}